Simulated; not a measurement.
{"material": "amorphous Al₆₉Si₂₆B₅ oxide", "nominal_atomic_percent": {"Al": 26.24, "B": 1.9, "O": 61.98, "Si": 9.89}, "how_its_cells_were_made": "The learned potential PET-MAD-S 1.6 cooled 6 melts of about 100 atoms (starting temperature 4100 to 4500 K) at 110 to 120 K/ps, with its pressure corrected to DFT's, to 45% of their starting temperature, and then to 300 K in a few ps. VASP, in r²SCAN+rVV10 without spin, then relaxed each glass's atoms and volume at 0 K. Springs kept the hot anions from pairing. So fast a quench leaves more disorder than a real glass has, and the composition may really crystallise or unmix.", "cell": "Number 5 of 6. One cell's values scatter about the glass's.", "atoms_in_the_cell": {"Al": 26, "B": 2, "O": 62, "Si": 10}, "structure": {"method": "A learned potential's quench, last relaxed in r²SCAN+rVV10 by our DFT code.", "cubic_cell_side_angstrom": 10.664, "positions_angstrom": {"Al": [[2.42, 0.36, 10.01], [7.62, 8.68, 5.61], [5.17, 7.15, 6.78], [8.39, 9.06, 2.67], [2.48, 10.0, 1.59], [6.89, 0.99, 5.03], [5.44, 9.54, 8.05], [6.12, 3.72, 3.05], [6.9, 1.32, 1.81], [10.6, 1.52, 8.74], [1.63, 4.24, 9.23], [3.41, 8.9, 4.18], [4.99, 4.54, 8.94], [1.32, 2.79, 6.51], [5.07, 0.15, 10.66], [6.97, 8.27, 10.45], [3.92, 2.13, 8.38], [4.68, 0.69, 3.38], [8.75, 3.43, 0.96], [8.26, 3.65, 5.55], [2.16, 6.43, 4.88], [4.23, 0.74, 6.01], [9.67, 0.69, 5.57], [0.89, 2.36, 1.03], [3.32, 3.33, 4.59], [6.01, 7.0, 3.67]], "B": [[6.45, 2.5, 7.37], [9.58, 1.09, 2.78]], "O": [[1.21, 8.9, 1.57], [6.19, 8.65, 6.71], [2.78, 5.26, 3.76], [6.01, 6.35, 5.38], [3.32, 3.91, 9.02], [5.99, 5.59, 2.46], [4.21, 3.53, 2.77], [9.87, 6.1, 8.11], [7.32, 8.2, 3.88], [1.82, 7.96, 3.98], [1.09, 0.08, 8.84], [3.27, 10.23, 3.07], [3.38, 7.13, 6.02], [4.52, 7.77, 3.59], [7.04, 3.85, 6.86], [3.67, 5.71, 1.24], [5.35, 0.41, 1.73], [10.32, 0.84, 3.84], [1.62, 8.46, 7.73], [6.81, 1.21, 10.63], [6.19, 1.85, 3.49], [5.35, 5.57, 7.54], [4.53, 0.31, 7.74], [5.42, 10.5, 4.79], [10.61, 10.11, 6.46], [9.62, 4.57, 5.9], [4.49, 4.14, 5.57], [7.95, 8.78, 1.07], [3.18, 9.66, 5.84], [8.48, 3.14, 9.96], [8.43, 2.0, 5.18], [7.7, 7.43, 9.1], [8.11, 10.34, 5.4], [7.3, 3.14, 1.82], [5.86, 1.82, 6.24], [8.64, 7.68, 6.55], [5.64, 7.42, 0.55], [7.43, 1.68, 7.99], [1.75, 0.87, 0.96], [10.53, 1.9, 7.01], [1.15, 5.51, 10.3], [5.67, 4.88, 10.48], [0.97, 4.27, 7.59], [0.76, 6.45, 2.22], [5.47, 2.95, 8.32], [3.69, 1.62, 4.54], [9.93, 2.09, 1.76], [6.01, 9.62, 9.68], [9.91, 8.71, 8.65], [8.37, 0.39, 2.5], [2.79, 1.96, 7.08], [1.64, 3.34, 4.96], [3.44, 9.81, 0.12], [6.91, 4.27, 4.54], [9.91, 8.46, 3.25], [0.85, 6.3, 5.94], [9.26, 0.77, 9.5], [9.8, 4.73, 1.23], [4.19, 8.23, 8.0], [3.85, 1.39, 9.96], [1.68, 3.98, 1.66], [0.85, 2.67, 9.88]], "Si": [[2.97, 8.46, 6.94], [0.58, 5.33, 1.1], [8.96, 7.48, 8.12], [10.59, 5.39, 6.85], [0.67, 8.0, 2.76], [3.12, 4.67, 2.31], [5.9, 4.77, 5.96], [7.93, 1.68, 9.52], [0.38, 9.51, 7.85], [5.28, 5.95, 0.95]]}}, "density": {"method": "The volume that VASP's r²SCAN+rVV10 gave after the learned potential's quench.", "known_error": "It was 4% from the measured density (root mean square) in 45 oxide glasses and dense films.", "g_per_cm3": 2.73}, "thermal_conductivity": {"method": "Calculated by the harmonic theory of Allen and Feldman, in r²SCAN+rVV10 without spin, by our plane-wave PAW DFT code. That relaxed the cell's atoms again at its volume, to 0.003 eV/Å, and found its force constants by perturbation theory, at 500 eV and Γ. They were interpolated to 4×4×4 wavevectors, with the long-ranged forces of the Born charges. A mode's diffusivity sums its couplings to the others by the heat flux, and we gave that sum's delta function a Gaussian's standard deviation of 1.5 meV, which is four spacings of the lower half of the modes. The modes have Bose–Einstein statistics, and the structure is frozen at every temperature. Anharmonicity, the long free paths of sound waves, any electrons' heat and a film's interfaces are left out.", "known_error": "It usually reads low, and it failed its check on films. For about 55 bulk oxide glasses at room temperature, it gave a median 0.8 of the measured value, and 0.65 to 1.1 for eight in ten. About a quarter of those were measured as diffusivities, which we multiplied by our own heat capacities. For 19 oxide and nitride films the median was 0.8 too, but that range was 0.5 to 1.6, and it predicted the changes between one laboratory's films no better than assuming none. In–Zn and In–Ga–Zn oxides read 0.45 to 0.75, and no oxide of Hf or Zr could be checked. Other temperatures are nearly unchecked, and the cold values can be much lower still, as Si₃N₄'s was at 100 K.", "at_300_k_w_per_m_k": 1.09, "along_x_y_and_z_at_300_k_w_per_m_k": [1.11, 1.06, 1.09], "by_temperature_w_per_m_k": {"100 K": 0.448, "150 K": 0.683, "200 K": 0.86, "250 K": 0.992, "300 K": 1.09, "400 K": 1.22, "500 K": 1.3, "600 K": 1.35}}, "dielectric_response": {"method": "Perturbation theory in r²SCAN+rVV10 by our DFT code, on a shifted 2×2×2 mesh, with the ions' part from the harmonic modes at Γ. One soft mode can dominate that part in a cell.", "known_error": "These weren't themselves checked against measurements. In 356 oxide cells both constants were a median 2% above those of a method in VASP, whose static constant erred by about 25% against measured oxides. That one was 1.6 to 1.8 times too high for five of nine films with much La or Zr, and only 0.4 to 0.6 of the four highest measured constants, those of Nb₂O₅, SrTa₂O₆, LaLuO₃ and a bismuth borate.", "electronic_dielectric_constant": 2.53, "static_dielectric_constant": 6.12, "mean_born_charges_e": {"Al": 2.7, "B": 2.28, "O": -1.72, "Si": 3.17}}, "run_times": ["r²SCAN+rVV10 relaxation, perturbation theory with a field and Allen–Feldman sums in our DFT code (100 atoms): 325 s on 16 vCPUs (AMD EPYC)."]}